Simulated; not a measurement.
{"guest": "Ge", "face": "hexagonal MoSi₂(10-11)", "about": "Ge in place of Si, from the face inwards. That bears on whether it gathers at the face of a growing film of MoSi2, or is buried in it. The face was cut from the crystal with a = 4.61, c = 6.60 Å, with Si outermost.", "method": "Plane-wave PAW DFT in VASP 6.6.1, with its usual datasets at 450 eV. rev-vdW-DF2 made the structures, from the proposals of the learned potential PET-MAD. RPBE, BEEF-vdW and r²SCAN+rVV10 are single points on those, with all lengths scaled to each one's own lattice. The face is an ideal one, in a small cell with no other defect, and energies are electronic unless they say otherwise. The slab is Mo18Si40, 10.2 Å thick with its lowest 18 atoms held, in a cell of 0.71 nm² by 23.8 Å. Its k-mesh is 3×3 for structures and 4×4 shifted for energies, which are extrapolated from a Gaussian smearing of 0.2 eV, and have a dipole correction. The slab's runs have no spin, and each state was tested for a magnet from one start in rev-vdW-DF2. Against rev-vdW-DF2's, lengths are +0.5% in RPBE, +0.0% in BEEF-vdW, -0.5% in r²SCAN+rVV10. The guest is counted from solid Ge, and the atom that it replaces from solid Si, which needn't be in equilibrium with this compound.", "search": "One Si atom was replaced in each of 4 of its planes. At each site, PET-MAD relaxed 32 starts up to 1.5 Å off the site, and DFT the lowest one or two that stayed within 2.4 Å of it and left the other atoms on theirs. Any structure in which whole planes of the film had slid was set aside, even if lower, since these values are for the unfaulted film. The guest may be lower between the atoms, on top of the face, or where a neighbour has filled the site, none of which is sought here, and nor is any barrier.", "known_errors": ["Our check against measurements, mostly quoted ones, had only lone atoms in pure metals, with no halogen and only two on a lattice site. It added the interstitials' zero-point energies. For the deepest H's energy against the enthalpy of solution in the bulk, in 14 cases (H), rev-vdW-DF2 was off by a mean 0.11 eV (24% of their mean size), and by 21% in the changes between them, which met our mark. The first figure is 42% in RPBE, 52% in BEEF-vdW and 23% in r²SCAN+rVV10. For the face's state against the deepest, beside the enthalpy of segregation, in 15 cases (C, S, Si and H), rev-vdW-DF2 was off by a mean 0.29 eV (23% of their mean size), and by 56% in the changes between them, which missed our mark. The first figure is 25% in RPBE, 25% in BEEF-vdW and 30% in r²SCAN+rVV10. Those on a lattice site were off by 0.70 eV (50%) and 0.75 eV (79%), against measurements that we had marked beforehand as weak.", "In random samples, the differences between a case's states and tops moved by a mean 0.01 eV (1% of their mean size) and at most 0.10 eV, in 174 cases, with two more k-points each way in rev-vdW-DF2. Lone atoms' formation energies then moved by a mean 0.01 eV (1% of their mean size) and at most 0.14 eV, in 171 cases. The Bader charges' grid wasn't tested.", "Our DFT code, a second code with its own datasets, differed on the energies between states and tops by a mean 0.02 eV (1% of their mean size) and at most 0.14 eV, in 122 cases, and in r²SCAN+rVV10 by a mean 0.02 eV (1% of their mean size) and at most 0.15 eV, in 122 cases. It didn't repeat the formation energies.", "On lattice sites, a larger slab moved those differences in rev-vdW-DF2 by a mean 0.11 eV (13% of their mean size) and at most 0.53 eV, in 18 cases, and the formation energies by a mean 0.09 eV (5% of their mean size) and at most 0.59 eV, in 20 cases.", "Between the atoms, a larger slab moved those differences in rev-vdW-DF2 by a mean 0.08 eV (4% of their mean size) and at most 0.37 eV, in 9 cases, and the formation energies by a mean 0.05 eV (4% of their mean size) and at most 0.20 eV, in 9 cases.", "With three times the starts, on the same potential, 1 of 119 states and 1 of 15 tops were new or over 0.05 eV lower."], "sites": [{"site_under_the_outermost_atoms_Å": 0.0, "the_guest_lies": "in the site", "formation_energy_eV": {"rev-vdW-DF2": -0.23, "RPBE": -0.21, "BEEF-vdW": -0.27, "r²SCAN+rVV10": -0.19, "range": "0.08 eV, 36% of their mean size", "signs": "agree"}, "energy_over_that_at_4.5_Å_eV": {"rev-vdW-DF2": -0.86, "RPBE": -0.93, "BEEF-vdW": -1.01, "r²SCAN+rVV10": -0.84, "range": "0.17 eV, 19% of their mean size", "signs": "agree"}, "in_rev-vdW-DF2": {"move_off_the_site_Å": 0.18, "height_over_the_clean_face's_outermost_atoms_Å": 0.18, "nearest_neighbours_Å": {"Si": [2.51, 2.75], "Mo": [2.75, 2.8, 2.82]}, "bader_charge_e": -0.06, "largest_move_of_a_film_atom_Å": 0.05, "it_and_its_neighbours_Å": "Ge 0.00 0.00 0.18; Si -2.43 -0.59 -0.02; Si 1.31 0.42 -2.20; Mo 1.28 -2.00 -1.21; Mo -1.15 -0.31 -2.36; Mo -0.06 2.45 -1.21"}}, {"site_under_the_outermost_atoms_Å": 0.6, "the_guest_lies": "in the site", "formation_energy_eV": {"rev-vdW-DF2": -0.07, "RPBE": -0.04, "BEEF-vdW": -0.08, "r²SCAN+rVV10": -0.03, "range": "0.05 eV, of values near zero", "signs": "too near zero to tell"}, "energy_over_that_at_4.5_Å_eV": {"rev-vdW-DF2": -0.7, "RPBE": -0.76, "BEEF-vdW": -0.82, "r²SCAN+rVV10": -0.69, "range": "0.13 eV, 18% of their mean size", "signs": "agree"}, "in_rev-vdW-DF2": {"move_off_the_site_Å": 0.2, "height_over_the_clean_face's_outermost_atoms_Å": -0.38, "nearest_neighbours_Å": {"Si": [2.6, 2.69, 2.74, 3.11], "Mo": [2.65, 2.75, 2.79]}, "bader_charge_e": -0.1, "largest_move_of_a_film_atom_Å": 0.03, "it_and_its_neighbours_Å": "Ge 0.00 0.00 -0.38; Si -1.72 0.67 -2.21; Mo -1.80 -1.75 -1.21; Si 2.64 -0.33 -0.02; Si 1.38 0.44 -2.70; Mo 0.09 2.43 -1.67; Mo 1.42 -2.02 -1.68; Si -3.08 0.23 -0.01"}}, {"site_under_the_outermost_atoms_Å": 2.7, "the_guest_lies": "in the site", "formation_energy_eV": {"rev-vdW-DF2": 0.61, "RPBE": 0.69, "BEEF-vdW": 0.72, "r²SCAN+rVV10": 0.64, "range": "0.11 eV, 17% of their mean size", "signs": "agree"}, "energy_over_that_at_4.5_Å_eV": {"rev-vdW-DF2": -0.03, "RPBE": -0.03, "BEEF-vdW": -0.03, "r²SCAN+rVV10": -0.02, "range": "0.01 eV, of values near zero", "signs": "too near zero to tell"}, "in_rev-vdW-DF2": {"move_off_the_site_Å": 0.03, "height_over_the_clean_face's_outermost_atoms_Å": -2.7, "nearest_neighbours_Å": {"Mo": [2.55, 2.6, 2.64, 2.69, 2.84], "Si": [2.61, 2.64, 2.67, 2.72, 2.8, 3.06]}, "bader_charge_e": -0.2, "largest_move_of_a_film_atom_Å": 0.1, "it_and_its_neighbours_Å": "Ge 0.00 0.00 -2.70; Mo 2.47 -0.53 -2.37; Mo -1.33 1.98 -1.65; Si -1.81 -1.76 -3.35; Mo -1.76 0.64 -4.56; Si -1.41 -0.48 -0.52; Si 1.16 1.56 -0.87; Mo 0.01 -2.48 -1.65; Si 0.03 2.38 -4.02; Si 1.37 -2.07 -4.01; Mo 1.38 0.38 -5.15; Si 1.22 -0.75 0.00"}}, {"site_under_the_outermost_atoms_Å": 4.5, "the_guest_lies": "in the site", "formation_energy_eV": {"rev-vdW-DF2": 0.63, "RPBE": 0.72, "BEEF-vdW": 0.75, "r²SCAN+rVV10": 0.65, "range": "0.12 eV, 17% of their mean size", "signs": "agree"}, "in_rev-vdW-DF2": {"move_off_the_site_Å": 0.01, "height_over_the_clean_face's_outermost_atoms_Å": -4.52, "nearest_neighbours_Å": {"Mo": [2.59, 2.62, 2.63, 2.67, 2.71], "Si": [2.6, 2.63, 2.64, 2.73, 2.77, 3.12]}, "bader_charge_e": -0.2, "largest_move_of_a_film_atom_Å": 0.06, "it_and_its_neighbours_Å": "Ge 0.00 0.00 -4.52; Mo 2.48 0.76 -4.55; Si -1.15 -1.54 -6.26; Mo -2.49 0.51 -5.14; Si 1.08 0.35 -2.15; Mo -1.42 -0.40 -2.34; Si -0.06 -2.39 -3.39; Mo 1.34 -2.00 -5.67; Mo 0.01 2.45 -5.68; Si -1.40 2.07 -3.41; Si 1.36 0.48 -6.89; Si 2.40 -1.61 -3.35"}}], "run_times": ["rev-vdW-DF2 single points on a crystal at several volumes in VASP, 3 runs (2 to 9 atoms): 395 to 756 s each on 16 vCPUs (AMD EPYC, Intel Xeon).", "RPBE single points on a crystal at several volumes in VASP, 3 runs (2 to 9 atoms): 23 to 166 s each on 16 vCPUs (AMD EPYC, Intel Xeon).", "BEEF-vdW single points on a crystal at several volumes in VASP, 3 runs (2 to 9 atoms): 395 to 733 s each on 16 vCPUs (AMD EPYC).", "r²SCAN+rVV10 single points on a crystal at several volumes in VASP, 3 runs (2 to 9 atoms): 207 to 584 s each on 16 vCPUs (AMD EPYC).", "a search with the learned potential PET-MAD, 5 runs (58 atoms): 35 to 60 s each on 16 vCPUs (AMD EPYC, Intel Xeon).", "rev-vdW-DF2 relaxation of a slab in VASP, with the learned potential PET-MAD choosing the steps, 6 runs (58 atoms): 439 to 730 s each on 16 vCPUs (AMD EPYC, Intel Xeon).", "rev-vdW-DF2 single point on a slab in VASP, with Bader's charges by critic2, 5 runs (58 atoms): 423 to 614 s each on 16 vCPUs (AMD EPYC, Intel Xeon).", "RPBE, BEEF-vdW and r²SCAN+rVV10 single points on a slab in VASP, 5 runs (58 atoms): 1,283 to 2,536 s each on 16 vCPUs (AMD EPYC).", "rev-vdW-DF2 test for spin in VASP, 5 runs (58 atoms): 819 to 1,383 s each on 16 vCPUs (AMD EPYC)."]}